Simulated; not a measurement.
{"formula": "V5Al2H2", "space_group": "C2/m", "property": "orbital make-up of the electronic states", "method": {"name": "r²SCAN, with Löwdin's projections of the states", "program": "our DFT code", "known_error": "In our tests on 61 crystals, our DFT code and VASP agreed within 0.05 eV on a centre and 1 point on a share nine times in ten, but another choice of orbitals often changes a share by 10 to 60% of itself, and typically moves a centre by 0.1 eV, or by 0.3 for an early metal's d and 0.7 for a metal's p."}, "notes": ["Our DFT code projects the states on free atoms' orbitals, made orthogonal by Löwdin's method, and our own script averages over energy, so counts and shares are approximate.", "A shell's centre is the mean energy of the middle 80% of its filled states, over all its element's atoms, and its marks are the means around their 10% and 90% points. Its count includes its share of the bonds, so a formally empty shell has one too.", "Energies are from the Fermi level, and states are counted down to −12 eV, or −17 for V 3d and Al 3p. A shell may have gaps between its marks, so its centre is a mean and needn't be a level. Weight in a distant band can pull a mark far out, and the centre too.", "Densities of states are of both spins, and are converged to about 5%, except beside narrow peaks and in dips. Those at the Fermi level are averaged over about 0.1 eV, so beside a steep edge they take in its tail.", "The rest of the states lies in shells that aren't named, such as most elements' outer s, or in no orbital, as between the atoms. Most metals' empty p shells aren't projected on, so their neighbours' counts and shares take in part of that weight.", "The remaining notes are on the crystal's structure and ground state.", "r²SCAN can give a metal moments that are too large, or that the real one lacks, and can choose the wrong order."], "values": {"filled_shells": {"V 3d": {"electrons_per_atom": 4.0, "centre_eV": -1.55, "lower_mark_eV": -4.3, "upper_mark_eV": -0.4}, "Al 3p": {"electrons_per_atom": 2.5, "centre_eV": -2.84, "lower_mark_eV": -6.1, "upper_mark_eV": -1.0}, "H 1s": {"electrons_per_atom": 1.2, "centre_eV": -7.13, "lower_mark_eV": -9.3, "upper_mark_eV": -4.5}}, "states_at_the_fermi_level_per_eV_per_atom": 0.54, "mean_states_per_eV_per_atom_in_ranges_from_the_fermi_level": {"−1.5 to 0 eV": 0.98, "−0.3 to 0 eV": 0.59, "0 to 0.3 eV": 0.47, "0 to 1.5 eV": 0.57}, "shares_at_the_fermi_level_percent": {"V 3d": 88, "Al 3p": 4, "the rest": 7}, "states_at_the_fermi_level_per_eV_per_atom_of_its_element": {"V 3d": 0.86, "Al 3p": 0.11, "H 1s": 0.011}}, "structure": {"cell": {"a": 9.348, "b": 3.171, "c": 7.069, "beta": 96.31}, "sites": [["V", "2a", 0, 0, 0], ["V", "4i", 0.1551, 0, 0.4268], ["V", "4i", 0.2999, 0, 0.848], ["Al", "4i", 0.429, 0, 0.2931], ["H", "4i", 0.1865, 0, 0.0365]], "relaxed_in": "r²SCAN", "starting_structure": "a calculated one from the Alexandria database"}, "ground_state": {"method": "r²SCAN", "program": "our DFT code", "energy_above_hull_meV_per_atom": 56, "magnetic_order": "antiferromagnetic"}, "notes_on_the_results": {"notes": ["Within 1.5 eV of the Fermi level the density of states, per eV and atom and averaged over about 0.1 eV, is highest (1.51) at −1.20 eV. It stays above half of that from −1.73 to −0.78 eV, which reaches beyond those 1.5 eV. Within 1.5 eV of the Fermi level it is lowest (0.44) at +0.20 eV."]}, "run_times": {"this_property": ["Our DFT code, r²SCAN single point with density of states (18 atoms, 432 k-points, 2,420-point k-mesh for the density of states, spin-polarised): 61 s on 16 vCPUs (AMD EPYC)."]}}